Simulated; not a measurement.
{"series": "The residual resistivity of silicides with vacancies on sites of the other element, about 12 for each 100 of all the crystal's sites", "what_changes": "the host", "about": "These values are gathered from the members' own records, and the series may have further members that aren't given here. A pair of members is compared in the methods that have both. The methods disagree on it if two put it in opposite orders, each by more than any stated margin, and it's otherwise too close to tell if one is within that margin. Signs are counted likewise. A percentage is null where the mean size is within the margin. Agreement between methods doesn't show that they're right.", "quantities": [{"quantity": "the residual resistivity, in µΩ·cm", "methods_and_checks": ["The Kubo–Greenwood formula on plane-wave DFT in VASP, with our own extrapolation from an added scattering rate η to none, in three random supercells of about 200 sites, with their atoms at rest after relaxations by a learned potential and then PBEsol. The cells' scatter leaves a value unsure by several per cent or more, in all the methods alike, so close members' order is unsure. We didn't calculate whether a crystal would hold so much disorder. We compared about 680 of our results with about 3 defects for each 100 sites, in PBEsol, with the dilute limit by another method and program, which they needn't match exactly. In hosts with ample carriers, about 530 defects with no spin gave a median of 0.99 times that limit, with four fifths between 0.78 and 1.22 times, and all between 0.3 and 2.5. Another 70 weak scatterers, whose limit is under 5 µΩ·cm, gave 0.8 to 2.3 times, and 34 that were run with spin 0.2 to 1.9. In semimetals and other hosts with few carriers, 46 gave 0.1 to 3.3 times. That leaves out the cases that we call unresolved and ten whose guests lay in another place, and no larger amount was compared. The functionals share these errors, so their spread is no bound on them. This method narrowly passed its lab check on crystals. r²SCAN (or PBEsol, for three with moments) was off by a factor of 1.32 on average, where our limit for passing is 1.35, against the measured residual resistivities of 21 crystals with 2 to 26% of vacancies or solutes. It gave 0.6 to 1.3 times the measured value, but 3.5 times for one nitride whose perfect crystal is unstable. It put in the right order all ten pairs that differ only in amount, and whose measured values differ by over 20%. None had interstitials or exchanged atoms, and none was of NiAl, TiN, Ru, Mo, Rh or Ir."], "members": [{"member": "Co2Si (space group Pnma), with 12.0 for each 100 of all its sites, which is 18% of its Co sites", "PBEsol": 181.0, "r²SCAN": 176.0, "LDA": 174.0}, {"member": "CoSi (B20), with 12.0 for each 100 of all its sites, which is 24% of its Co sites", "note": "This method couldn't resolve the resistivity, so none is given. The perfect crystal should give zero, but on average over the functionals it gives over half as much as these cells, as the fit can take low transitions between a crystal's own bands for scattering."}, {"member": "CoSi2 (fluorite), with 12.1 for each 100 of all its sites, which is 36% of its Co sites", "r²SCAN": 104.0, "PBEsol": 98.3, "LDA": 98.0}, {"member": "IrSi (MnP type), with 12.0 for each 100 of all its sites, which is 24% of its Ir sites", "note": "In r²SCAN and PBEsol the cells differ so much that the value is over 15% unsure. Above about 300 µΩ·cm, localisation and the functionals' too small gaps matter, so the true value may be far higher. In our other runs, in r²SCAN and PBEsol, this crystal distorted throughout a point defect's cell, so part of the value may come from the host's own distortion. A cell changed its shape by 6%, which a film's surroundings might not allow.", "r²SCAN": 635.0, "PBEsol": 556.0, "LDA": 542.0}, {"member": "Mo3Si (A15), with 12.0 for each 100 of all its sites, which is 16% of its Mo sites", "r²SCAN": 135.0, "PBEsol": 132.0, "LDA": 131.0}, {"member": "MoSi2 (C11b), with 12.2 for each 100 of all its sites, which is 37% of its Mo sites", "note": "Above about 300 µΩ·cm, localisation and the functionals' too small gaps matter, so the true value may be far higher. The perfect crystal has few or slow carriers, which so few k-points sample poorly, so with few or weak defects the value may be off severalfold. In the relaxation up to 14 of a cell's atoms on sites moved by over 0.6 Å, so many of its defects may have changed their form, and the name says only how they began.", "r²SCAN": 458.0, "PBEsol": 413.0, "LDA": 407.0}, {"member": "NbSi2 (C40), with 12.2 for each 100 of all its sites, which is 37% of its Nb sites", "r²SCAN": 207.0, "PBEsol": 199.0, "LDA": 199.0}, {"member": "Ni2Si (δ phase), with 12.0 for each 100 of all its sites, which is 18% of its Ni sites", "r²SCAN": 82.8, "PBEsol": 79.0, "LDA": 77.6}, {"member": "NiSi (MnP type), with 12.0 for each 100 of all its sites, which is 24% of its Ni sites", "note": "A cell changed its shape by 6%, which a film's surroundings might not allow.", "r²SCAN": 98.7, "PBEsol": 94.3, "LDA": 93.6}, {"member": "NiSi2 (fluorite), with 12.1 for each 100 of all its sites, which is 36% of its Ni sites", "r²SCAN": 78.9, "PBEsol": 71.3, "LDA": 70.5}, {"member": "Pd2Si (Fe2P type), with 12.2 for each 100 of all its sites, which is 18% of its Pd sites", "note": "In our other runs, in r²SCAN, this crystal distorted easily beside a defect, so part of the value may come from the host's own distortion. A cell changed its shape by 7%, which a film's surroundings might not allow.", "r²SCAN": 57.2, "PBEsol": 58.1, "LDA": 58.1}, {"member": "PtSi (MnP type), with 12.0 for each 100 of all its sites, which is 24% of its Pt sites", "note": "Even with no defects, the shaken crystal's atoms ended 0.10 Å (rms) from the sites that another functional gave, so the host is unstable, or its structure depends on the functional. Its own distortion is in these values and in the perfect crystal's. In our other runs, in r²SCAN, this crystal distorted throughout a point defect's cell, so part of the value may come from the host's own distortion. A cell changed its shape by 4%, which a film's surroundings might not allow.", "r²SCAN": 206.0, "PBEsol": 197.0, "LDA": 196.0}, {"member": "RhSi (MnP type), with 12.0 for each 100 of all its sites, which is 24% of its Rh sites", "note": "Above about 300 µΩ·cm, localisation and the functionals' too small gaps matter, so the true value may be far higher. The perfect crystal should give zero, but gives 32 µΩ·cm in PBEsol and 32 µΩ·cm in LDA, as the fit can take low transitions between a crystal's own bands for scattering. But these cells' spectrum in PBEsol is flat on average up to 0.3 eV, and each method's value is within 10% of what its lowest 0.05 eV gives with no fit, so the fit probably doesn't err so here. The perfect crystal has few or slow carriers, which so few k-points sample poorly, so with few or weak defects the value may be off severalfold.", "r²SCAN": 357.0, "PBEsol": 320.0, "LDA": 316.0}, {"member": "RuSi (CsCl type), with 11.8 for each 100 of all its sites, which is 24% of its Ru sites", "note": "In PBEsol and LDA the cells differ so much that the value is over 15% unsure.", "r²SCAN": 109.0, "PBEsol": 106.0, "LDA": 104.0}, {"member": "TaSi2 (C40), with 12.2 for each 100 of all its sites, which is 37% of its Ta sites", "r²SCAN": 187.0, "PBEsol": 180.0, "LDA": 180.0}, {"member": "TiSi (FeB type), with 12.0 for each 100 of all its sites, which is 24% of its Ti sites", "note": "The perfect crystal should give zero, but gives 36 µΩ·cm in r²SCAN, 36 µΩ·cm in PBEsol and 36 µΩ·cm in LDA, as the fit can take low transitions between a crystal's own bands for scattering. But these cells' spectrum in PBEsol is flat on average up to 0.3 eV, and each method's value is within 10% of what its lowest 0.05 eV gives with no fit, so the fit probably doesn't err so here. The perfect crystal has few or slow carriers, which so few k-points sample poorly, so with few or weak defects the value may be off severalfold.", "r²SCAN": 206.0, "PBEsol": 201.0, "LDA": 202.0}, {"member": "TiSi2 (C49), with 12.1 for each 100 of all its sites, which is 36% of its Ti sites", "note": "A cell changed its shape by 3%, which a film's surroundings might not allow.", "r²SCAN": 155.0, "PBEsol": 152.0, "LDA": 153.0}, {"member": "TiSi2 (C54), with 11.9 for each 100 of all its sites, which is 36% of its Ti sites", "r²SCAN": 130.0, "PBEsol": 129.0, "LDA": 130.0}, {"member": "VSi2 (C40), with 12.2 for each 100 of all its sites, which is 37% of its V sites", "note": "The perfect crystal should give zero, but gives 19 µΩ·cm in PBEsol and 19 µΩ·cm in LDA, as the fit can take low transitions between a crystal's own bands for scattering. But these cells' spectrum in PBEsol is flat on average up to 0.3 eV, and each method's value is within 10% of what its lowest 0.05 eV gives with no fit, so the fit probably doesn't err so here. The perfect crystal has few or slow carriers, which so few k-points sample poorly, so with few or weak defects the value may be off severalfold.", "r²SCAN": 208.0, "PBEsol": 202.0, "LDA": 203.0}, {"member": "WSi2 (C11b), with 12.2 for each 100 of all its sites, which is 37% of its W sites", "note": "In r²SCAN, PBEsol and LDA the cells differ so much that the value is over 15% unsure. Above about 300 µΩ·cm, localisation and the functionals' too small gaps matter, so the true value may be far higher. The perfect crystal has few or slow carriers, which so few k-points sample poorly, so with few or weak defects the value may be off severalfold. In the relaxation up to 15 of a cell's atoms on sites moved by over 0.6 Å, so many of its defects may have changed their form, and the name says only how they began. A cell changed its shape by 3%, which a film's surroundings might not allow.", "r²SCAN": 477.0, "PBEsol": 425.0, "LDA": 419.0}, {"member": "ZrSi2 (C49), with 11.8 for each 100 of all its sites, which is 35% of its Zr sites", "note": "In the relaxation up to 15 of a cell's atoms on sites moved by over 0.6 Å, so many of its defects may have changed their form, and the name says only how they began. A cell changed its shape by 3%, which a film's surroundings might not allow.", "r²SCAN": 158.0, "PBEsol": 155.0, "LDA": 155.0}], "agreement": {"margin": 2.0, "all methods": {"on_each_member's_sign": {"agree": 20, "disagree": 0}, "on_each_pair's_order": {"agree": 181, "disagree": 0, "too_close_to_tell": 9}}, "r²SCAN against PBEsol": {"on_each_member's_sign": {"agree": 20, "disagree": 0}, "on_each_pair's_order": {"agree": 183, "disagree": 0, "too_close_to_tell": 7}, "mean_difference": 13.8, "mean_absolute_difference_as_percent_of_the_mean_size": 7.3, "mean_absolute_difference_in_changes_between_members_as_percent_of_their_mean_size": 14.3}, "LDA against PBEsol": {"on_each_member's_sign": {"agree": 20, "disagree": 0}, "on_each_pair's_order": {"agree": 184, "disagree": 0, "too_close_to_tell": 6}, "mean_difference": -2.01, "mean_absolute_difference_as_percent_of_the_mean_size": 1.2, "mean_absolute_difference_in_changes_between_members_as_percent_of_their_mean_size": 2.6}}}]}